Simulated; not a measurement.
{"formula": "K2CuNbS4", "space_group": "Fddd", "property": "Bader charges", "method": {"name": "r²SCAN+rVV10, with Bader's analysis of the density", "program": "our DFT code", "known_error": "In our tests on over 100 crystals, our DFT code's and VASP's mean charges of an element differed by 0.01 e in the median, and by about 0.3 e at most, in perchlorates, where our DFT code's match a calculation with all the electrons."}, "notes": ["A Bader charge is not an oxidation state: in a salt it's usually smaller, and in an alloy it also counts how the atoms share the space.", "Our own script averages the atoms' charges, and gives any maximum of the density on a bond between two like atoms of a non-metal or metalloid to those atoms.", "The remaining notes are on the crystal's structure and ground state.", "r²SCAN+rVV10 puts Cu's and Ag's filled d levels too high, so such a compound's gap is typically 0.6 to 1.1 eV too narrow, and can close."], "structure": {"origin_choice": 2, "cell": {"a": 5.525, "b": 12.969, "c": 22.868}, "sites": [["K", "16g", 0.125, 0.125, 0.446], ["Cu", "8a", 0.125, 0.125, 0.125], ["Nb", "8b", 0.125, 0.125, 0.625], ["S", "32h", 0.1196, 0.2732, 0.9313]], "relaxed_in": "r²SCAN+rVV10", "starting_structure": "a measured one from the Crystallography Open Database"}, "values": {"mean_charges_e": {"K": 0.84, "Cu": 0.46, "Nb": 1.82, "S": -0.99}, "mean_basin_volumes_Å3": {"K": 22.0, "Cu": 13.8, "Nb": 13.9, "S": 33.2}}, "ground_state": {"method": "r²SCAN+rVV10", "program": "our DFT code", "energy_above_hull_meV_per_atom": 0, "magnetic_order": "none"}, "run_times": {"this_property": ["Our DFT code, r²SCAN+rVV10 single point with Bader charges (16 atoms, 160 k-points): 15 s on 16 vCPUs (AMD EPYC)."]}}